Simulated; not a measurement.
{"formula": "La2(SO4)3", "space_group": "C2/c", "property": "electric field gradients and quadrupole couplings", "method": {"name": "r²SCAN", "program": "dft", "known_error": "In our tests on 74 crystals, 83 quadrupole couplings of various elements lay typically 10% from the measured ones, and within 25% four times in five, though small ones can be far off."}, "notes": ["The gradients are for atoms at rest. Vzz is the tensor's principal value of largest size. A coupling is the size of eQVzz/h, for the isotope's tabulated quadrupole moment Q (Stone, IAEA, INDC(NDS)-0833, 2021). A site's number counts its element's sites in the structure's order.", "The remaining notes are on the crystal's structure and ground state.", "The gap in r²SCAN is typically 20 to 30% too narrow, by our tests."], "caution": "Some of these results are doubtful; see the notes after them.", "structure": {"cell": {"a": 21.869, "b": 6.804, "c": 7.08, "beta": 107.32}, "sites": [["La", "8f", 0.1316, 0.1497, 0.1309], ["S", "4e", 0, 0.1637, 0.25], ["S", "8f", 0.1837, 0.3131, 0.6792], ["O", "8f", 0.0218, 0.2818, 0.1092], ["O", "8f", 0.0554, 0.0353, 0.3526], ["O", "8f", 0.1482, 0.4978, 0.6266], ["O", "8f", 0.1532, 0.1897, 0.8024], ["O", "8f", 0.1776, 0.193, 0.4997], ["O", "8f", 0.2494, 0.1505, 0.2117]], "relaxed_in": "r²SCAN", "starting_structure": "a guess, made by putting other elements into another crystal's structure, and relaxing or resizing it with learned potentials"}, "values": {"sites": {"La": {"Vzz_1e21_V_per_m2": -4.93, "asymmetry": 0.17, "Vzz_axis": "at 57° to its shortest bond (to O)", "isotope": "139La", "quadrupole_coupling_size_MHz": 24.6, "highest_NQR_line_MHz": 5.25}, "S1": {"Vzz_1e21_V_per_m2": -2.56, "asymmetry": 0.61, "isotope": "33S", "quadrupole_coupling_size_MHz": 4.3, "highest_NQR_line_MHz": 2.28}, "S2": {"Vzz_1e21_V_per_m2": 1.52, "asymmetry": 0.82, "isotope": "33S", "quadrupole_coupling_size_MHz": 2.55, "highest_NQR_line_MHz": 1.41}, "O1": {"Vzz_1e21_V_per_m2": 12.6, "asymmetry": 0.03, "isotope": "17O", "quadrupole_coupling_size_MHz": 7.79, "highest_NQR_line_MHz": 2.34}, "O2": {"Vzz_1e21_V_per_m2": 13.4, "asymmetry": 0.14, "isotope": "17O", "quadrupole_coupling_size_MHz": 8.3, "highest_NQR_line_MHz": 2.48}, "O3": {"Vzz_1e21_V_per_m2": 13.6, "asymmetry": 0.09, "isotope": "17O", "quadrupole_coupling_size_MHz": 8.43, "highest_NQR_line_MHz": 2.53}, "O4": {"Vzz_1e21_V_per_m2": 13.7, "asymmetry": 0.19, "isotope": "17O", "quadrupole_coupling_size_MHz": 8.46, "highest_NQR_line_MHz": 2.52}, "O5": {"Vzz_1e21_V_per_m2": 13.7, "asymmetry": 0.2, "isotope": "17O", "quadrupole_coupling_size_MHz": 8.49, "highest_NQR_line_MHz": 2.53}, "O6": {"Vzz_1e21_V_per_m2": 13.6, "asymmetry": 0.04, "isotope": "17O", "quadrupole_coupling_size_MHz": 8.43, "highest_NQR_line_MHz": 2.53}}}, "ground_state": {"method": "r²SCAN", "program": "dft", "energy_above_hull_meV_per_atom": 0, "magnetic_order": "none"}, "notes_on_the_results": {"notes": ["Where the asymmetry is near 1, Vzz's sign and axis say little.", "The remaining notes are on the crystal's structure and ground state.", "Learned potentials relaxed some other structures of this formula and put them higher, and DFT didn't calculate them, so one may still be lower."]}, "run_times": {"this_property": ["r²SCAN single point with electric field gradients (34 atoms, 96 k-points): 26 s on 16 vCPUs (AMD EPYC)."]}}